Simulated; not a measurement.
{"series": "the step X• + H₂O → X–OH + H (X is the site's own atom), at the dangling bonds in a stack of Al₂O₃ on As-terminated GaAs(001)", "what_changes": "the site", "about": "These values are gathered from the members' own records, and the series may have further members that aren't given here. A pair of members is compared in the methods that have both. The methods disagree on it if two put it in opposite orders, each by more than any stated margin, and it's otherwise too close to tell if one is within that margin. Signs are counted likewise. A percentage is null where the mean size is within the margin. Agreement between methods doesn't show that they're right.", "quantities": [{"quantity": "the barrier from the start, in eV", "methods_and_checks": ["Plane-wave PAW DFT, with waves that fade out about a cutoff of 510 eV and end at 561, the one k-point (¼, ¼, ¼) and 0.01 eV of Gaussian smearing. A learned potential proposed each route, and r²SCAN and HSE06 each relaxed its ends and its elastic band, unless a member's note says otherwise. The other hybrids are single points on HSE06's path, and the other functionals on r²SCAN's. Each member has its own lowest route, so the partner atoms can differ, as well as what the series changes. A route has a start and an end. Each is this route's own local minimum, with the reactants or the products side by side, and their lowest form can lie well under it. A site alone was relaxed once from the clean stack's structure, with no search for lower forms. Against 10 measured activation energies of H₂'s reaction with dangling bonds and of the H's loss, with zero-point terms, HSE06 was 0.35 eV off on average (16% of their size). That missed our marks, but beat predicting no change between like cases. The others' mean misses were: HISS 0.36 eV (17%), r²SCAN 0.39 eV (18%). At the Si and Ge of a channel, its barriers counted from H₂ in the gas were on average 0.33 eV too low (21%), and its energies to free an H atom 0.48 eV too high (18%). Some of the measured barriers count from H₂ dissolved in the oxide, which could move that first error by 0.1 eV (6%) either way. Those are all in Si, SiGe, SiC or SiO₂, and no other material's, passivant's or step's energy was checked. On Al₂O₃ on As-terminated GaAs(001): Its faces' As was allowed to bond to the film's metal but not to O, which sets a large dipole. Eight As atoms there are threefold. In HSE06 the film's bands, and probably its defects' levels with them, lie 1.0 eV lower against the channel than on a cation-terminated (001) face, and the barrier for electrons is 0.4 eV in place of 1.4. Measured barriers are nearer the latter."], "members": [{"member": "a dangling bond on As, backed by two Ga and one Al, at H107, 1.0 Å into the GaAs from interface 2, the lower As-terminated (001) face of GaAs under Al₂O₃", "note": "In HSE06 and r²SCAN the H that is given off ends bonded to Ga9, and not as a free atom. In HSE06 and r²SCAN the program warned that an end may lie above its minimum, which would make the barrier from it too low. In HSE06 the end lies under 0.03 eV below the top, and so is hardly a minimum. In HSE06 the path from the end has to climb at least 0.57 eV out of a well past the top, which is more than its barrier. So no rate is given that way. In HSE06 the path passes a well of at least 0.57 eV, so it is more than one step, and only one of its tops was climbed. In HSE06 the path dips at least 0.15 eV under its start on that side of the top, so the barrier from that dip is higher. In r²SCAN the path from the end has to climb at least 0.48 eV out of a well past the top, which is more than its barrier. So no rate is given that way. In r²SCAN the path passes a well of at least 0.48 eV, so it is more than one step, and only one of its tops was climbed. In r²SCAN the path dips at least 0.21 eV under its start on that side of the top, so the barrier from that dip is higher. In r²SCAN another route's start, with the reactants placed otherwise, lies 0.61 eV under this one's, so the barrier from there is that much higher. In r²SCAN another route's end, with the products placed otherwise, lies 1.41 eV under this one's, so the barrier from there is that much higher.", "HSE06": 1.13, "HISS": 1.14, "LC-ωPBE": 1.07, "r²SCAN": 1.08, "r²SCAN+rVV10": 1.08, "RPBE": 1.13}, {"member": "a dangling bond on As, backed by two Ga and one As, at H105, 1.2 Å into the GaAs from interface 1, the upper As-terminated (001) face of GaAs under Al₂O₃", "note": "In HSE06 and r²SCAN the H that is given off ends bonded to As102, and not as a free atom.", "HSE06": 0.99, "HISS": 1.05, "LC-ωPBE": 0.95, "r²SCAN": 0.86, "r²SCAN+rVV10": 0.87, "RPBE": 0.82}], "agreement": {"margin": 0.05, "all methods": {"on_each_member's_sign": {"agree": 2, "disagree": 0}, "on_each_pair's_order": {"agree": 1, "disagree": 0}}, "HISS against HSE06": {"on_each_member's_sign": {"agree": 2, "disagree": 0}, "on_each_pair's_order": {"agree": 1, "disagree": 0}, "mean_difference": 0.035, "mean_absolute_difference_as_percent_of_the_mean_size": 3.3, "mean_absolute_difference_in_changes_between_members_as_percent_of_their_mean_size": 35.7}, "LC-ωPBE against HSE06": {"on_each_member's_sign": {"agree": 2, "disagree": 0}, "on_each_pair's_order": {"agree": 1, "disagree": 0}, "mean_difference": -0.05, "mean_absolute_difference_as_percent_of_the_mean_size": 4.7, "mean_absolute_difference_in_changes_between_members_as_percent_of_their_mean_size": 14.3}, "r²SCAN against HSE06": {"on_each_member's_sign": {"agree": 2, "disagree": 0}, "on_each_pair's_order": {"agree": 1, "disagree": 0}, "mean_difference": -0.09, "mean_absolute_difference_as_percent_of_the_mean_size": 8.5, "mean_absolute_difference_in_changes_between_members_as_percent_of_their_mean_size": 57.1}, "r²SCAN+rVV10 against HSE06": {"on_each_member's_sign": {"agree": 2, "disagree": 0}, "on_each_pair's_order": {"agree": 1, "disagree": 0}, "mean_difference": -0.085, "mean_absolute_difference_as_percent_of_the_mean_size": 8.0, "mean_absolute_difference_in_changes_between_members_as_percent_of_their_mean_size": 50.0}, "RPBE against HSE06": {"on_each_member's_sign": {"agree": 2, "disagree": 0}, "on_each_pair's_order": {"agree": 1, "disagree": 0}, "mean_difference": -0.085, "mean_absolute_difference_as_percent_of_the_mean_size": 8.0, "mean_absolute_difference_in_changes_between_members_as_percent_of_their_mean_size": 121.4}}}, {"quantity": "the reverse barrier, in eV", "methods_and_checks": ["Plane-wave PAW DFT, with waves that fade out about a cutoff of 510 eV and end at 561, the one k-point (¼, ¼, ¼) and 0.01 eV of Gaussian smearing. A learned potential proposed each route, and r²SCAN and HSE06 each relaxed its ends and its elastic band, unless a member's note says otherwise. The other hybrids are single points on HSE06's path, and the other functionals on r²SCAN's. Each member has its own lowest route, so the partner atoms can differ, as well as what the series changes. A route has a start and an end. Each is this route's own local minimum, with the reactants or the products side by side, and their lowest form can lie well under it. A site alone was relaxed once from the clean stack's structure, with no search for lower forms. Against 10 measured activation energies of H₂'s reaction with dangling bonds and of the H's loss, with zero-point terms, HSE06 was 0.35 eV off on average (16% of their size). That missed our marks, but beat predicting no change between like cases. The others' mean misses were: HISS 0.36 eV (17%), r²SCAN 0.39 eV (18%). At the Si and Ge of a channel, its barriers counted from H₂ in the gas were on average 0.33 eV too low (21%), and its energies to free an H atom 0.48 eV too high (18%). Some of the measured barriers count from H₂ dissolved in the oxide, which could move that first error by 0.1 eV (6%) either way. Those are all in Si, SiGe, SiC or SiO₂, and no other material's, passivant's or step's energy was checked. On Al₂O₃ on As-terminated GaAs(001): Its faces' As was allowed to bond to the film's metal but not to O, which sets a large dipole. Eight As atoms there are threefold. In HSE06 the film's bands, and probably its defects' levels with them, lie 1.0 eV lower against the channel than on a cation-terminated (001) face, and the barrier for electrons is 0.4 eV in place of 1.4. Measured barriers are nearer the latter."], "members": [{"member": "a dangling bond on As, backed by two Ga and one Al, at H107, 1.0 Å into the GaAs from interface 2, the lower As-terminated (001) face of GaAs under Al₂O₃", "note": "In HSE06 and r²SCAN the H that is given off ends bonded to Ga9, and not as a free atom. In HSE06 and r²SCAN the program warned that an end may lie above its minimum, which would make the barrier from it too low. In HSE06 the end lies under 0.03 eV below the top, and so is hardly a minimum. In HSE06 the path from the end has to climb at least 0.57 eV out of a well past the top, which is more than its barrier. So no rate is given that way. In HSE06 the path passes a well of at least 0.57 eV, so it is more than one step, and only one of its tops was climbed. In HSE06 the path dips at least 0.15 eV under its start on that side of the top, so the barrier from that dip is higher. In r²SCAN the path from the end has to climb at least 0.48 eV out of a well past the top, which is more than its barrier. So no rate is given that way. In r²SCAN the path passes a well of at least 0.48 eV, so it is more than one step, and only one of its tops was climbed. In r²SCAN the path dips at least 0.21 eV under its start on that side of the top, so the barrier from that dip is higher. In r²SCAN another route's start, with the reactants placed otherwise, lies 0.61 eV under this one's, so the barrier from there is that much higher. In r²SCAN another route's end, with the products placed otherwise, lies 1.41 eV under this one's, so the barrier from there is that much higher.", "HSE06": 0.03, "HISS": 0.05, "LC-ωPBE": 0.1, "r²SCAN": 0.03, "r²SCAN+rVV10": 0.03, "RPBE": 0.0}, {"member": "a dangling bond on As, backed by two Ga and one As, at H105, 1.2 Å into the GaAs from interface 1, the upper As-terminated (001) face of GaAs under Al₂O₃", "note": "In HSE06 and r²SCAN the H that is given off ends bonded to As102, and not as a free atom.", "HSE06": 1.03, "HISS": 1.16, "LC-ωPBE": 1.2, "r²SCAN": 0.97, "r²SCAN+rVV10": 0.95, "RPBE": 0.93}], "agreement": {"margin": 0.05, "all methods": {"on_each_member's_sign": {"agree": 1, "disagree": 0, "too_close_to_tell": 1}, "on_each_pair's_order": {"agree": 1, "disagree": 0}}, "HISS against HSE06": {"on_each_member's_sign": {"agree": 1, "disagree": 0, "too_close_to_tell": 1}, "on_each_pair's_order": {"agree": 1, "disagree": 0}, "mean_difference": 0.075, "mean_absolute_difference_as_percent_of_the_mean_size": 14.2, "mean_absolute_difference_in_changes_between_members_as_percent_of_their_mean_size": 11.0}, "LC-ωPBE against HSE06": {"on_each_member's_sign": {"agree": 1, "disagree": 0, "too_close_to_tell": 1}, "on_each_pair's_order": {"agree": 1, "disagree": 0}, "mean_difference": 0.12, "mean_absolute_difference_as_percent_of_the_mean_size": 22.6, "mean_absolute_difference_in_changes_between_members_as_percent_of_their_mean_size": 10.0}, "r²SCAN against HSE06": {"on_each_member's_sign": {"agree": 1, "disagree": 0, "too_close_to_tell": 1}, "on_each_pair's_order": {"agree": 1, "disagree": 0}, "mean_difference": -0.03, "mean_absolute_difference_as_percent_of_the_mean_size": 5.7, "mean_absolute_difference_in_changes_between_members_as_percent_of_their_mean_size": 6.0}, "r²SCAN+rVV10 against HSE06": {"on_each_member's_sign": {"agree": 1, "disagree": 0, "too_close_to_tell": 1}, "on_each_pair's_order": {"agree": 1, "disagree": 0}, "mean_difference": -0.04, "mean_absolute_difference_as_percent_of_the_mean_size": 7.5, "mean_absolute_difference_in_changes_between_members_as_percent_of_their_mean_size": 8.0}, "RPBE against HSE06": {"on_each_member's_sign": {"agree": 1, "disagree": 0, "too_close_to_tell": 1}, "on_each_pair's_order": {"agree": 1, "disagree": 0}, "mean_difference": -0.065, "mean_absolute_difference_as_percent_of_the_mean_size": 12.3, "mean_absolute_difference_in_changes_between_members_as_percent_of_their_mean_size": 7.0}}}, {"quantity": "the reaction energy, in eV", "methods_and_checks": ["Plane-wave PAW DFT, with waves that fade out about a cutoff of 510 eV and end at 561, the one k-point (¼, ¼, ¼) and 0.01 eV of Gaussian smearing. A learned potential proposed each route, and r²SCAN and HSE06 each relaxed its ends and its elastic band, unless a member's note says otherwise. The other hybrids are single points on HSE06's path, and the other functionals on r²SCAN's. Each member has its own lowest route, so the partner atoms can differ, as well as what the series changes. A route has a start and an end. Each is this route's own local minimum, with the reactants or the products side by side, and their lowest form can lie well under it. A site alone was relaxed once from the clean stack's structure, with no search for lower forms. Against 10 measured activation energies of H₂'s reaction with dangling bonds and of the H's loss, with zero-point terms, HSE06 was 0.35 eV off on average (16% of their size). That missed our marks, but beat predicting no change between like cases. The others' mean misses were: HISS 0.36 eV (17%), r²SCAN 0.39 eV (18%). At the Si and Ge of a channel, its barriers counted from H₂ in the gas were on average 0.33 eV too low (21%), and its energies to free an H atom 0.48 eV too high (18%). Some of the measured barriers count from H₂ dissolved in the oxide, which could move that first error by 0.1 eV (6%) either way. Those are all in Si, SiGe, SiC or SiO₂, and no other material's, passivant's or step's energy was checked. On Al₂O₃ on As-terminated GaAs(001): Its faces' As was allowed to bond to the film's metal but not to O, which sets a large dipole. Eight As atoms there are threefold. In HSE06 the film's bands, and probably its defects' levels with them, lie 1.0 eV lower against the channel than on a cation-terminated (001) face, and the barrier for electrons is 0.4 eV in place of 1.4. Measured barriers are nearer the latter."], "members": [{"member": "a dangling bond on As, backed by two Ga and one Al, at H107, 1.0 Å into the GaAs from interface 2, the lower As-terminated (001) face of GaAs under Al₂O₃", "note": "In HSE06 and r²SCAN the H that is given off ends bonded to Ga9, and not as a free atom. In HSE06 and r²SCAN the program warned that an end may lie above its minimum, which would make the barrier from it too low. In HSE06 the end lies under 0.03 eV below the top, and so is hardly a minimum. In HSE06 the path from the end has to climb at least 0.57 eV out of a well past the top, which is more than its barrier. So no rate is given that way. In HSE06 the path passes a well of at least 0.57 eV, so it is more than one step, and only one of its tops was climbed. In HSE06 the path dips at least 0.15 eV under its start on that side of the top, so the barrier from that dip is higher. In r²SCAN the path from the end has to climb at least 0.48 eV out of a well past the top, which is more than its barrier. So no rate is given that way. In r²SCAN the path passes a well of at least 0.48 eV, so it is more than one step, and only one of its tops was climbed. In r²SCAN the path dips at least 0.21 eV under its start on that side of the top, so the barrier from that dip is higher. In r²SCAN another route's start, with the reactants placed otherwise, lies 0.61 eV under this one's, so the barrier from there is that much higher. In r²SCAN another route's end, with the products placed otherwise, lies 1.41 eV under this one's, so the barrier from there is that much higher.", "HSE06": 1.1, "HISS": 1.09, "LC-ωPBE": 0.97, "r²SCAN": 1.04, "r²SCAN+rVV10": 1.05, "RPBE": 1.13}, {"member": "a dangling bond on As, backed by two Ga and one As, at H105, 1.2 Å into the GaAs from interface 1, the upper As-terminated (001) face of GaAs under Al₂O₃", "note": "In HSE06 and r²SCAN the H that is given off ends bonded to As102, and not as a free atom.", "HSE06": -0.04, "HISS": -0.11, "LC-ωPBE": -0.25, "r²SCAN": -0.11, "r²SCAN+rVV10": -0.08, "RPBE": -0.11}], "agreement": {"margin": 0.05, "all methods": {"on_each_member's_sign": {"agree": 1, "disagree": 0, "too_close_to_tell": 1}, "on_each_pair's_order": {"agree": 1, "disagree": 0}}, "HISS against HSE06": {"on_each_member's_sign": {"agree": 1, "disagree": 0, "too_close_to_tell": 1}, "on_each_pair's_order": {"agree": 1, "disagree": 0}, "mean_difference": -0.04, "mean_absolute_difference_as_percent_of_the_mean_size": 7.0, "mean_absolute_difference_in_changes_between_members_as_percent_of_their_mean_size": 5.3}, "LC-ωPBE against HSE06": {"on_each_member's_sign": {"agree": 1, "disagree": 0, "too_close_to_tell": 1}, "on_each_pair's_order": {"agree": 1, "disagree": 0}, "mean_difference": -0.17, "mean_absolute_difference_as_percent_of_the_mean_size": 29.8, "mean_absolute_difference_in_changes_between_members_as_percent_of_their_mean_size": 7.0}, "r²SCAN against HSE06": {"on_each_member's_sign": {"agree": 1, "disagree": 0, "too_close_to_tell": 1}, "on_each_pair's_order": {"agree": 1, "disagree": 0}, "mean_difference": -0.065, "mean_absolute_difference_as_percent_of_the_mean_size": 11.4, "mean_absolute_difference_in_changes_between_members_as_percent_of_their_mean_size": 0.9}, "r²SCAN+rVV10 against HSE06": {"on_each_member's_sign": {"agree": 1, "disagree": 0, "too_close_to_tell": 1}, "on_each_pair's_order": {"agree": 1, "disagree": 0}, "mean_difference": -0.045, "mean_absolute_difference_as_percent_of_the_mean_size": 7.9, "mean_absolute_difference_in_changes_between_members_as_percent_of_their_mean_size": 0.9}, "RPBE against HSE06": {"on_each_member's_sign": {"agree": 1, "disagree": 0, "too_close_to_tell": 1}, "on_each_pair's_order": {"agree": 1, "disagree": 0}, "mean_difference": -0.02, "mean_absolute_difference_as_percent_of_the_mean_size": 8.8, "mean_absolute_difference_in_changes_between_members_as_percent_of_their_mean_size": 8.8}}}]}